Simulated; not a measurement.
{"formula": "Dy3CuGeSe7", "space_group": "P6_3", "property": "orbital make-up of the electronic states", "method": {"name": "r²SCAN, with Löwdin's projections of the states", "program": "our DFT code", "known_error": "In our tests on 61 crystals, our DFT code and VASP agreed within 0.05 eV on a centre and 1 point on a share nine times in ten, but another choice of orbitals often changes a share by 10 to 60% of itself, and typically moves a centre by 0.1 eV, or by 0.3 for an early metal's d and 0.7 for a metal's p."}, "notes": ["Our DFT code projects the states on free atoms' orbitals, made orthogonal by Löwdin's method, and our own script averages over energy, so counts and shares are approximate.", "A shell's centre is the mean energy of the middle 80% of its filled states, over all its element's atoms, and its marks are the means around their 10% and 90% points. Its count includes its share of the bonds, so a formally empty shell has one too.", "Energies are from the valence-band top, and states are counted down to −12 eV, or −17 for Dy 5d, Ge 4s, Ge 4p and Se 4p. A shell may have gaps between its marks, so its centre is a mean and needn't be a level. Weight in a distant band can pull a mark far out, and the centre too.", "The shares of the highest filled and the lowest empty state are means over any states that are degenerate with them. Those within 0.3 eV can differ, since a flatter band nearby can outweigh that state.", "The rest of the states lies in shells that aren't named, such as most elements' outer s, or in no orbital, as between the atoms. Most metals' empty p shells aren't projected on, so their neighbours' counts and shares take in part of that weight.", "The d shell of Dy is wide enough to take in part of the neighbours' states, so its weight in the filled states can be too high.", "These states are calculated without spin–orbit coupling, which would split Se 4p.", "The remaining notes are on the crystal's structure and ground state.", "Dy is calculated as trivalent, with its 4f electrons held in the core, so their moment and levels are left out. Its PAW file is pslibrary's, regenerated with an added f projector that was set by agreement with VASP.", "r²SCAN puts Cu's and Ag's filled d levels too high, so such a compound's gap is typically 0.6 to 1.1 eV too narrow, and can close."], "values": {"filled_shells": {"Dy 5d": {"electrons_per_atom": 1.8, "centre_eV": null, "lower_mark_eV": null, "upper_mark_eV": -0.9}, "Cu 3d": {"electrons_per_atom": 9.7, "centre_eV": -1.8, "lower_mark_eV": -3.3, "upper_mark_eV": -0.6}, "Ge 4s": {"electrons_per_atom": 1.3, "centre_eV": -9.74, "lower_mark_eV": -14.3, "upper_mark_eV": -6.2}, "Ge 4p": {"electrons_per_atom": 2.2, "centre_eV": null, "lower_mark_eV": null, "upper_mark_eV": -2.2}, "Se 4p": {"electrons_per_atom": 4.6, "centre_eV": -2.63, "lower_mark_eV": -4.7, "upper_mark_eV": -0.8}}, "shares_within_0.3_eV_of_the_valence_band_top_percent": {"Se 4p": 65, "Cu 3d": 24, "Dy 5d": 8, "Ge 4p": 1, "the rest": 3}, "shares_within_0.3_eV_of_the_conduction_band_bottom_percent": {"Se 4p": 42, "Ge 4s": 25, "Dy 5d": 20, "Ge 4p": 2, "Cu 3d": 1, "the rest": 11}, "shares_of_the_highest_filled_state_percent": {"Se 4p": 70, "Cu 3d": 22, "Dy 5d": 5, "Ge 4p": 1, "the rest": 2}, "shares_of_the_lowest_empty_state_percent": {"Se 4p": 41, "Ge 4s": 27, "Dy 5d": 17, "Ge 4p": 2, "the rest": 13}}, "structure": {"cell": {"a": 10.234, "c": 6.168}, "sites": [["Dy", "6c", 0.1411, 0.3574, 0], ["Cu", "2a", 0, 0, 0.4271], ["Ge", "2b", "1/3", "2/3", 0.5832], ["Se", "2b", "1/3", "2/3", 0.2031], ["Se", "6c", 0.0931, 0.5719, 0.746], ["Se", "6c", 0.107, 0.262, 0.4485]], "relaxed_in": "r²SCAN", "starting_structure": "a measured one from the Crystallography Open Database"}, "ground_state": {"method": "r²SCAN", "program": "our DFT code", "energy_above_hull_meV_per_atom": 7, "magnetic_order_without_4f_moments": "none"}, "notes_on_the_results": {"notes": ["Part of Dy 5d lies far down, among the s bands, which pull its lower mark down to −11.4 eV, and can pull its centre too, which comes out at −3.39 eV, so neither is given as a value.", "Part of Ge 4p lies far down, among the s bands, which pull its lower mark down to −13.0 eV, and can pull its centre too, which comes out at −5.96 eV, so neither is given as a value."]}, "run_times": {"this_property": ["Our DFT code, r²SCAN single point with density of states (24 atoms, 36 k-points, 441-point k-mesh for the density of states): 1.7 min on 16 vCPUs (AMD EPYC)."]}}